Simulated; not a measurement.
{"formula": "ZrO2", "space_group": "P2_1/c", "property": "Raman spectrum", "method": {"name": "harmonic modes at Γ, from force constants, Born charges and Raman tensors by perturbation theory in r²SCAN, with Placzek's formula for a powder's areas at 532 nm and 300 K, off resonance", "program": "The DFT code, with our own scripts for the modes, their symmetries and their areas", "known_error": "In our tests on 40 insulators, half of 110 measured Raman lines were met within 1.4%, and nine in ten within 7%; the line of largest area was the one that is measured strongest in 8 of 10 crystals (whose spectra we took from memory), and no efficiency was set against a measured one."}, "notes": ["Strongest means of largest area. Widths aren't calculated, and a narrow line may stand taller.", "The remaining notes are on the crystal's structure and ground state.", "The gap in r²SCAN is typically 20 to 30% too narrow, by our tests."], "values": {"lines_allowed_by_symmetry": 18, "strongest_line_cm-1": 467, "strongest_line_percent_of_area": 17, "strongest_line_efficiency_1e-9_per_cm_per_sr": 150, "total_efficiency_1e-9_per_cm_per_sr": 890, "lines": [{"frequency_cm-1": 102, "symmetry": "Ag", "area_percent_of_strongest": 48, "kinetic_energy_and_motion": "O 96%"}, {"frequency_cm-1": 186, "symmetry": "Ag", "area_percent_of_strongest": 53, "kinetic_energy_and_motion": "Zr 91%"}, {"frequency_cm-1": 328, "symmetry": "Bg", "area_percent_of_strongest": 38, "kinetic_energy_and_motion": "Zr 89%"}, {"frequency_cm-1": 340, "symmetry": "Ag", "area_percent_of_strongest": 32, "kinetic_energy_and_motion": "O 65%, Zr 35%"}, {"frequency_cm-1": 379, "symmetry": "Bg", "area_percent_of_strongest": 44, "kinetic_energy_and_motion": "O 97%"}, {"frequency_cm-1": 467, "symmetry": "Ag", "area_percent_of_strongest": 100, "kinetic_energy_and_motion": "O 99%"}, {"frequency_cm-1": 602, "symmetry": "Bg", "area_percent_of_strongest": 50, "kinetic_energy_and_motion": "O 100%; stretches Zr–O"}, {"frequency_cm-1": 626, "symmetry": "Ag", "area_percent_of_strongest": 63, "kinetic_energy_and_motion": "O 98%; stretches Zr–O"}, {"frequency_cm-1": 748, "symmetry": "Bg", "area_percent_of_strongest": 6, "kinetic_energy_and_motion": "O 99%; stretches Zr–O"}], "other_lines_cm-1": [171, 174, 221, 302, 321, 377, 491, 533, 545], "optical_modes_by_where_symmetry_allows_them": {"Raman": "9Ag + 9Bg", "infrared": "8Au + 7Bu"}, "mean_electronic_permittivity": 4.86}, "measured": ["Measured on ZrO2 (phase not stated): electronic permittivity 4.8 (from refractive index squared).", "Measured on ZrO2 (phase not stated): electronic permittivity 4.8 (refractive index squared)."], "structure": {"cell": {"a": 5.154, "b": 5.226, "c": 5.332, "beta": 99.41}, "sites": [["Zr", "4e", 0.2239, 0.0422, 0.2903], ["O", "4e", 0.0503, 0.7428, 0.5224], ["O", "4e", 0.4313, 0.1673, 0.6551]], "relaxed_in": "r²SCAN", "starting_structure": "a measured one from the Crystallography Open Database"}, "ground_state": {"method": "r²SCAN", "program": "dft", "energy_above_hull_meV_per_atom": 0, "magnetic_order": "none"}, "notes_on_the_results": {"notes": ["Of the 18 lines, 9 are described in full. What is described has about 73% of the area, and takes in the 8 strongest.", "A separate calculation of its harmonic spectrum, by frozen waves, found no imaginary mode at its own wavevectors."]}, "run_times": {"this_property": ["r²SCAN DFPT Γ-point phonons, permittivity and Born charges with their ground state (12 atoms, 72 k-points, 288-point k-mesh for the field's response in a reduced basis): 5.0 min on 16 vCPUs (AMD EPYC).", "r²SCAN DFPT Raman tensors and χ⁽²⁾ with their ground state (12 atoms, 3×3×3 k-mesh, 4×4×4 k-mesh for the field's response in a reduced basis): 2.3 min on 16 vCPUs (AMD EPYC).", "Together these used 2.0 vCPU-hours."]}}